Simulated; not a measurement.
{"formula": "YCu2Au4Al", "space_group": "R-3m", "property": "orbital make-up of the electronic states", "method": {"name": "r²SCAN, with Löwdin's projections of the states", "program": "our DFT code", "known_error": "In our tests on 61 crystals, our DFT code and VASP agreed within 0.05 eV on a centre and 1 point on a share nine times in ten, but another choice of orbitals often changes a share by 10 to 60% of itself, and typically moves a centre by 0.1 eV, or by 0.3 for an early metal's d and 0.7 for a metal's p."}, "notes": ["Our DFT code projects the states on free atoms' orbitals, made orthogonal by Löwdin's method, and our own script averages over energy, so counts and shares are approximate.", "A shell's centre is the mean energy of the middle 80% of its filled states, over all its element's atoms, and its marks are the means around their 10% and 90% points. Its count includes its share of the bonds, so a formally empty shell has one too.", "Energies are from the Fermi level, and states are counted down to −12 eV, or −17 for Y 4d and Al 3p. A shell may have gaps between its marks, so its centre is a mean and needn't be a level. Weight in a distant band can pull a mark far out, and the centre too.", "Densities of states are of both spins, and are converged to about 5%, except beside narrow peaks and in dips. Those at the Fermi level are averaged over about 0.1 eV, so beside a steep edge they take in its tail.", "The rest of the states lies in shells that aren't named, such as most elements' outer s, or in no orbital, as between the atoms. Most metals' empty p shells aren't projected on, so their neighbours' counts and shares take in part of that weight.", "The d shell of Y is wide enough to take in part of the neighbours' states, so its weight in the filled states and at the Fermi level can be too high.", "These states are calculated without spin–orbit coupling, which would split Au 5d."], "values": {"filled_shells": {"Y 4d": {"electrons_per_atom": 2.1, "centre_eV": -2.74, "lower_mark_eV": -6.1, "upper_mark_eV": -0.3}, "Cu 3d": {"electrons_per_atom": 9.8, "centre_eV": -2.57, "lower_mark_eV": -4.3, "upper_mark_eV": -2.0}, "Au 5d": {"electrons_per_atom": 9.6, "centre_eV": -5.22, "lower_mark_eV": -6.6, "upper_mark_eV": -3.3}, "Al 3p": {"electrons_per_atom": 2.6, "centre_eV": -4.72, "lower_mark_eV": -7.9, "upper_mark_eV": -0.7}}, "states_at_the_fermi_level_per_eV_per_atom": 0.36, "mean_states_per_eV_per_atom_in_ranges_from_the_fermi_level": {"−1.5 to 0 eV": 0.38, "−0.3 to 0 eV": 0.34, "0 to 0.3 eV": 0.39, "0 to 1.5 eV": 0.36}, "shares_at_the_fermi_level_percent": {"Y 4d": 28, "Al 3p": 16, "Au 5d": 11, "Cu 3d": 7, "the rest": 39}, "states_at_the_fermi_level_per_eV_per_atom_of_its_element": {"Y 4d": 0.83, "Cu 3d": 0.099, "Au 5d": 0.078, "Al 3p": 0.46}}, "structure": {"cell": {"a": 4.392, "c": 25.011}, "sites": [["Y", "3a", 0, 0, 0], ["Cu", "6c", 0, 0, 0.242], ["Au", "6c", 0, 0, 0.1306], ["Au", "6c", 0, 0, 0.3964], ["Al", "3b", 0, 0, 0.5]], "relaxed_in": "r²SCAN", "starting_structure": "a calculated one from the Alexandria database"}, "ground_state": {"method": "r²SCAN", "program": "our DFT code", "energy_above_hull_meV_per_atom": 104, "magnetic_order": "none"}, "notes_on_the_results": {"notes": ["Within 1.5 eV of the Fermi level the density of states, per eV and atom and averaged over about 0.1 eV, is highest (0.44) at −1.00 eV. Within 1.5 eV of the Fermi level it is lowest (0.31) at the lower end of that range."]}, "run_times": {"this_property": ["Our DFT code, r²SCAN single point with density of states (8 atoms, 10×10×10 k-mesh, 18×18×18 k-mesh for the density of states): 21 s on 16 vCPUs (AMD EPYC)."]}}